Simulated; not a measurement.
{"formula": "K3RhO4", "space_group": "P-1", "property": "band gap", "method": {"name": "HSE06, without phonons or spin–orbit coupling, but for the values that name the coupling", "program": "dft", "known_error": "In our tests on 13 compounds of Ru, Rh or Os without moments, to which it gave under 2.3 eV, HSE06's gap was always wider than the measured one, by 0.35 eV on average."}, "notes": ["HSE06's band edges were sought on its k-mesh, at points where the ground state's bands lie at or near their edges, and where its own levels pointed to a narrower gap. So a place that symmetry doesn't fix is usually taken from those bands, and is only rough.", "Coordinates of k are in the reciprocal axes of the conventional cell."], "structure": {"cell": {"a": 6.238, "b": 6.33, "c": 7.432, "alpha": 102.96, "beta": 94.83, "gamma": 105.77}, "sites": [["K", "2i", 0.1608, 0.2864, 0.4601], ["K", "2i", 0.1635, 0.2762, 0.9758], ["K", "2i", 0.3336, 0.7249, 0.8415], ["Rh", "2i", 0.3472, 0.8162, 0.3251], ["O", "2i", 0.0605, 0.5765, 0.263], ["O", "2i", 0.2678, 0.976, 0.1648], ["O", "2i", 0.3284, 0.9192, 0.5732], ["O", "2i", 0.4999, 0.385, 0.7603]], "relaxed_in": "r²SCAN", "starting_structure": "a guess, made by putting other elements into another crystal's structure, and relaxing or resizing it with learned potentials"}, "values": {"band_gap_eV": 2.32, "gap_type": "indirect", "valence_top_at": "zone-boundary point k = (0.5, −0.5, 0.5)", "conduction_bottom_at": "zone-boundary point k = (0, 0.5, −0.5)", "least_direct_gap_eV": 2.4, "least_direct_gap_at": "near k = (−0.3, 0.4, 0.37)", "band_gap_with_spin_orbit_eV": 2.32}, "ground_state": {"method": "r²SCAN", "program": "dft", "energy_above_hull_meV_per_atom": 0, "band_gap_eV": 0.96, "magnetic_order": "none"}, "notes_on_the_results": {"notes": ["Spin–orbit coupling doesn't change the gap in r²SCAN on this structure, and so is taken not to change HSE06's."]}, "run_times": {"this_property": ["HSE06 single point with band energies (16 atoms, 64 k-points, bands at 1 k-point): 28 s on 32 vCPUs (Intel Xeon).", "r²SCAN+SOC single point with band energies (16 atoms, 64 k-points, with a search for the band edges over many further k-points): 23 s on 16 vCPUs (Intel Xeon).", "Together these used 21 vCPU-minutes.", "Of these, the runs added for a study of the band edges with spin–orbit coupling (methods run: r²SCAN+SOC) used 6.1 vCPU-minutes.", "A calculation may also rest on runs that weren't added for it."]}}